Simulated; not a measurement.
{"material": "amorphous La₄₅Si₃₉Al₁₆ oxide", "family": "silicate, aluminate and oxynitride glasses", "design": {"Al": 16, "Mg": 0, "Sr": 0, "La": 45, "Y": 0, "Sc": 0, "Ta": 0, "Ti": 0, "nitrogen": 0}, "nominal_atomic_percent": {"La": 16.7, "Si": 14.47, "Al": 5.94, "O": 62.89}, "method": "A learned potential (a NEP fitted to r²SCAN) cooled 16 melts of about 400 atoms from 3590 K at 7 K/ps in LAMMPS. Anions were kept from pairing in the melts, and any percentage of N in the name is of the anions. The densities and neighbours are the potential's, at 300 K, over the 16 that stayed amorphous. The mean coordination counts the anions around a cation, which lie within 2.4 Å of Al, 3.2 Å of La and 2.1 Å of Si. The neighbours are counted in the same way. The rest are means over small cells, which the potential quenched faster. r²SCAN in the DFT code relaxed the atoms without spin, in a cell whose volume the potential had set, and HSE06 was run on the result. A gap lies between a cell's highest filled and lowest empty levels at Γ, so tail and defect states count. The formation energy is from the elements' crystals and O₂ and N₂ molecules, with no correction. The quench is many orders of magnitude faster than any real melt's, and the glass has no hydrogen or pores, so a deposited film may be denser or lighter. This composition may crystallise or unmix when it is really melted.", "check_against_measurements": {"summary": "This method's density was compared with 56 measurements on bulk silicate, aluminate and oxynitride glasses, of which 23 were new after the potential's last refit. It was 4% low on average and 11% low at worst, in the only glass with Ta, and a change between two glasses was off by 3.7% (root mean square). Only one glass had Ti, and every one with nitrogen also had Mg, Sr, Sc, Y or La. The number density is the same quantity over the known mean mass, so it has the same errors. No deposited film was compared, and nor was any gap, formation energy or coordination number.", "properties": {"density": {"bar": "met", "least_change_taken_as_resolved": "8%"}, "number density": {"bar": "met", "least_change_taken_as_resolved": "8%"}}}, "density_g_per_cm3": {"mean": 4.416, "standard_error": 0.013}, "atoms_per_nm3": {"mean": 68.333, "standard_error": 0.179}, "mean_coordination": {"mean": 5.461, "standard_error": 0.018}, "formation_energy_ev_per_atom": {"mean": -3.351, "standard_error": 0.008}, "r2scan_gap_ev": {"mean": 4.494, "standard_error": 0.049}, "hse06_gap_ev": {"mean": 5.66, "standard_error": 0.053}, "each_glass_density_g_per_cm3": [4.33, 4.361, 4.414, 4.46, 4.428, 4.367, 4.409, 4.413, 4.369, 4.469, 4.408, 4.345, 4.449, 4.48, 4.502, 4.447], "neighbours": {"Al": {"O": {"number": 4.095, "distance_angstrom": 1.778}}, "La": {"O": {"number": 7.213, "distance_angstrom": 2.571}}, "Si": {"O": {"number": 4.001, "distance_angstrom": 1.636}}}, "small_cells": {"asked": 6, "relaxed": 6, "with_hse06": 6, "whose_relaxation_ended_early": 0, "with_crystalline_order": 0}, "run_times": ["a learned potential's quench at 7 K/ps in LAMMPS, 4 melts to a run, 4 runs (399 to 404 atoms): 4,509 to 4,638 s each on 4 vCPUs (AMD EPYC).", "a learned potential's quench of 6 small cells in LAMMPS (78 atoms): 289 s on 4 vCPUs (AMD EPYC).", "r²SCAN relaxation, 6 runs (78 to 81 atoms): 45 to 65 s each on 16 vCPUs (AMD EPYC, Intel Xeon).", "r²SCAN single point, 6 runs (78 to 81 atoms): 6 to 12 s each on 16 vCPUs (AMD EPYC).", "HSE06 single point, 6 runs (78 to 81 atoms): 15 to 79 s each on 16 vCPUs (AMD EPYC, Intel Xeon)."]}